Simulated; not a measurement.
{"guest": "Mo", "face": "Rh(110)", "about": "Mo in place of Rh, from the face inwards. That bears on whether it gathers at the face of a growing film of Rh, or is buried in it.", "method": "Plane-wave PAW DFT in VASP 6.6.1, with its usual datasets at 450 eV. rev-vdW-DF2 made the structures, from the proposals of the learned potential PET-MAD. RPBE, BEEF-vdW and r²SCAN+rVV10 are single points on those, with all lengths scaled to each one's own lattice. The face is an ideal one, in a small cell with no other defect, and energies are electronic unless they say otherwise. The slab is Rh48, 9.3 Å thick with its lowest 12 atoms held, in a cell of 0.61 nm² by 22.9 Å. Its k-mesh is 3×3 for structures and 4×4 shifted for energies, which are extrapolated from a Gaussian smearing of 0.2 eV, and have a dipole correction. The slab's runs have no spin, and each state was tested for a magnet from one start in rev-vdW-DF2. Against rev-vdW-DF2's, lengths are +1.2% in RPBE, +1.2% in BEEF-vdW, -0.3% in r²SCAN+rVV10. The guest is counted from solid Mo, and the atom that it replaces from solid Rh.", "search": "One Rh atom was replaced in each of 4 of its planes. At each site, PET-MAD relaxed 32 starts up to 1.5 Å off the site, and DFT the lowest one or two that stayed within 2.4 Å of it and left the other atoms on theirs. Any structure in which whole planes of the film had slid was set aside, even if lower, since these values are for the unfaulted film. The guest may be lower between the atoms, on top of the face, or where a neighbour has filled the site, none of which is sought here, and nor is any barrier.", "known_errors": ["Our check against measurements, mostly quoted ones, had only lone atoms in pure metals, with no halogen and only two on a lattice site. It added the interstitials' zero-point energies. For the deepest H's energy against the enthalpy of solution in the bulk, in 14 cases (H), rev-vdW-DF2 was off by a mean 0.11 eV (24% of their mean size), and by 21% in the changes between them, which met our mark. The first figure is 42% in RPBE, 52% in BEEF-vdW and 23% in r²SCAN+rVV10. For the face's state against the deepest, beside the enthalpy of segregation, in 15 cases (C, S, Si and H), rev-vdW-DF2 was off by a mean 0.29 eV (23% of their mean size), and by 56% in the changes between them, which missed our mark. The first figure is 25% in RPBE, 25% in BEEF-vdW and 30% in r²SCAN+rVV10. Those on a lattice site were off by 0.70 eV (50%) and 0.75 eV (79%), against measurements that we had marked beforehand as weak.", "In random samples, the differences between a case's states and tops moved by a mean 0.01 eV (1% of their mean size) and at most 0.10 eV, in 174 cases, with two more k-points each way in rev-vdW-DF2. Lone atoms' formation energies then moved by a mean 0.01 eV (1% of their mean size) and at most 0.14 eV, in 171 cases. The Bader charges' grid wasn't tested.", "Our DFT code, a second code with its own datasets, differed on the energies between states and tops by a mean 0.02 eV (1% of their mean size) and at most 0.14 eV, in 122 cases, and in r²SCAN+rVV10 by a mean 0.02 eV (1% of their mean size) and at most 0.15 eV, in 122 cases. It didn't repeat the formation energies.", "On lattice sites, a larger slab moved those differences in rev-vdW-DF2 by a mean 0.11 eV (13% of their mean size) and at most 0.53 eV, in 18 cases, and the formation energies by a mean 0.09 eV (5% of their mean size) and at most 0.59 eV, in 20 cases.", "Between the atoms, a larger slab moved those differences in rev-vdW-DF2 by a mean 0.08 eV (4% of their mean size) and at most 0.37 eV, in 9 cases, and the formation energies by a mean 0.05 eV (4% of their mean size) and at most 0.20 eV, in 9 cases.", "With three times the starts, on the same potential, 1 of 119 states and 1 of 15 tops were new or over 0.05 eV lower."], "sites": [{"site_under_the_outermost_atoms_Å": 0.0, "the_guest_lies": "in the site", "formation_energy_eV": {"rev-vdW-DF2": -0.55, "RPBE": -0.45, "BEEF-vdW": -0.39, "r²SCAN+rVV10": -0.61, "range": "0.22 eV, 44% of their mean size", "signs": "agree"}, "energy_over_that_at_5.2_Å_eV": {"rev-vdW-DF2": 0.47, "RPBE": 0.53, "BEEF-vdW": 0.58, "r²SCAN+rVV10": 0.42, "range": "0.16 eV, 32% of their mean size", "signs": "agree"}, "in_rev-vdW-DF2": {"move_off_the_site_Å": 0.08, "height_over_the_clean_face's_outermost_atoms_Å": -0.08, "nearest_neighbours_Å": {"Rh": [2.5, 2.54, 2.54, 2.55, 2.55, 2.66, 2.66]}, "bader_charge_e": 0.83, "largest_move_of_a_film_atom_Å": 0.06, "it_and_its_neighbours_Å": "Mo 0.00 0.00 -0.08; Rh 0.00 0.00 -2.58; Rh -1.33 -1.89 -1.15; Rh 1.33 1.89 -1.15; Rh 2.22 -0.62 -1.16; Rh -2.22 0.63 -1.16; Rh 0.89 -2.50 0.05; Rh -0.89 2.51 0.05"}}, {"site_under_the_outermost_atoms_Å": 1.2, "the_guest_lies": "in the site", "formation_energy_eV": {"rev-vdW-DF2": -1.17, "RPBE": -1.11, "BEEF-vdW": -1.08, "r²SCAN+rVV10": -1.23, "range": "0.15 eV, 13% of their mean size", "signs": "agree"}, "energy_over_that_at_5.2_Å_eV": {"rev-vdW-DF2": -0.15, "RPBE": -0.13, "BEEF-vdW": -0.11, "r²SCAN+rVV10": -0.2, "range": "0.09 eV, 61% of their mean size", "signs": "agree"}, "in_rev-vdW-DF2": {"move_off_the_site_Å": 0.05, "height_over_the_clean_face's_outermost_atoms_Å": -1.15, "nearest_neighbours_Å": {"Rh": [2.57, 2.57, 2.58, 2.58, 2.67, 2.67, 2.73, 2.73, 2.73, 2.73, 2.75]}, "bader_charge_e": 0.98, "largest_move_of_a_film_atom_Å": 0.05, "it_and_its_neighbours_Å": "Mo 0.00 0.00 -1.15; Rh 1.32 1.87 0.03; Rh -1.32 -1.87 0.03; Rh 2.21 -0.62 0.03; Rh -2.21 0.62 0.03; Rh 0.89 -2.52 -1.23; Rh -0.89 2.52 -1.23; Rh 1.35 1.90 -2.58; Rh -1.35 -1.90 -2.58; Rh 2.25 -0.63 -2.57; Rh -2.25 0.63 -2.57; Rh 0.00 0.00 -3.90"}}, {"site_under_the_outermost_atoms_Å": 4.0, "the_guest_lies": "in the site", "formation_energy_eV": {"rev-vdW-DF2": -1.1, "RPBE": -1.07, "BEEF-vdW": -1.05, "r²SCAN+rVV10": -1.13, "range": "0.08 eV, 7% of their mean size", "signs": "agree"}, "energy_over_that_at_5.2_Å_eV": {"rev-vdW-DF2": -0.09, "RPBE": -0.09, "BEEF-vdW": -0.07, "r²SCAN+rVV10": -0.1, "range": "0.03 eV, of values near zero", "signs": "agree"}, "in_rev-vdW-DF2": {"move_off_the_site_Å": 0.02, "height_over_the_clean_face's_outermost_atoms_Å": -3.93, "nearest_neighbours_Å": {"Rh": [2.65, 2.65, 2.65, 2.65, 2.66, 2.66, 2.66, 2.68, 2.69, 2.69, 2.69, 2.71]}, "bader_charge_e": 0.99, "largest_move_of_a_film_atom_Å": 0.07, "it_and_its_neighbours_Å": "Mo 0.00 0.00 -3.93; Rh -1.34 -1.89 -5.22; Rh 1.34 1.89 -5.22; Rh 2.23 -0.63 -5.22; Rh -2.23 0.63 -5.22; Rh 0.00 0.00 -6.59; Rh 0.89 -2.51 -3.94; Rh -0.89 2.51 -3.94; Rh -1.34 -1.90 -2.58; Rh 1.34 1.90 -2.58; Rh 2.24 -0.63 -2.58; Rh -2.24 0.63 -2.58; Rh 0.00 0.00 -1.22"}}, {"site_under_the_outermost_atoms_Å": 5.2, "the_guest_lies": "in the site", "formation_energy_eV": {"rev-vdW-DF2": -1.02, "RPBE": -0.98, "BEEF-vdW": -0.97, "r²SCAN+rVV10": -1.03, "range": "0.06 eV, 6% of their mean size", "signs": "agree"}, "in_rev-vdW-DF2": {"move_off_the_site_Å": 0.0, "height_over_the_clean_face's_outermost_atoms_Å": -5.23, "nearest_neighbours_Å": {"Rh": [2.63, 2.65, 2.65, 2.65, 2.65, 2.66, 2.66, 2.69, 2.7, 2.7, 2.7, 2.7]}, "bader_charge_e": 0.98, "largest_move_of_a_film_atom_Å": 0.05, "it_and_its_neighbours_Å": "Mo 0.00 0.00 -5.23; Rh 0.00 0.00 -2.60; Rh -1.34 -1.89 -3.95; Rh 1.34 1.89 -3.95; Rh -2.23 0.63 -3.95; Rh 2.23 -0.63 -3.95; Rh 0.89 -2.51 -5.23; Rh -0.89 2.51 -5.23; Rh 0.00 0.00 -7.92; Rh -1.34 -1.90 -6.62; Rh 1.34 1.90 -6.62; Rh 2.24 -0.63 -6.62; Rh -2.24 0.63 -6.62"}}], "run_times": ["a search with the learned potential PET-MAD, 5 runs (48 atoms): 35 to 74 s each on 16 vCPUs (AMD EPYC, Intel Xeon).", "rev-vdW-DF2 single point on a slab in our DFT code, 5 runs (48 atoms): 30 to 54 s each on 16 vCPUs (AMD EPYC, Intel Xeon).", "r²SCAN+rVV10 single point on a slab in our DFT code, 5 runs (48 atoms): 94 to 165 s each on 16 vCPUs (AMD EPYC, Intel Xeon)."]}